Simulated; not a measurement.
{"formula": "MgNi3In2", "space_group": "P6/mmm", "property": "optical response and colour of a metal", "method": {"name": "r²SCAN", "program": "dft", "known_error": "In our tests on 21 metals, its reflectance near 633 nm missed the measured one by 4 percentage points in the median, but by 19 to 28 in copper, TiN and AuAl₂, and in an earlier test by 38 in VN."}, "notes": ["The spectrum is that of independent particles, without local fields or spin–orbit coupling. The free electrons' damping isn't calculated, but taken as 0.1 eV. The transitions between bands are smeared by 0.1 eV, and their lifetimes, which would smooth peaks and dips, are left out.", "A reflectance is a flat surface's at normal incidence, and the colour is that of its mirror reflection in daylight. They and ε are means over polarisations. The film is free-standing and has that mean ε, and the sunlight is AM1.5G. The sphere is far smaller than the wavelength, and a value for a range is a mean over photon energy. The dip is the lowest clear local minimum from 390 to 750 nm, and its place is only rough.", "The lowest plasmon is taken as the first energy at which ε₁ rises through zero with an ε₂ under 2, or under 5 if that zero is sharp. The strongest peak of energy loss can lie far higher. Over 8 eV ε₁ often grazes zero, so the plasmon can be many eV wide, and another zero could have counted. Its energy hasn't been tested against measurement."], "values": {"unscreened_plasma_energy_of_free_electrons_eV": 4.97, "least_unscreened_plasma_energy_over_polarisations_eV": 3.33, "polarisation_of_plasmon_and_onset": "along c", "lowest_plasmon_eV": 12.56, "interband_onset_eV": null, "reflectance_percent": {"450 nm": 43, "550 nm": 48, "633 nm": 58, "650 nm": 60}, "permittivity_at_633_nm": {"ε1": -6.6, "ε2": 10}, "dip_in_reflectance": {"wavelength_nm": 390, "reflectance_percent": 40}, "interband_ε2": {"0.5 eV": 65, "0.75 eV": 45, "1 eV": 39, "1.25 eV": 24, "1.5 eV": 14, "2 eV": 9.6, "3 eV": 10, "5 eV": 6.4}, "plasmonic_quality_−ε1/ε2_at_633_nm": 0.63, "colour_CIELAB": {"L*": 76, "a*": 3, "b*": 6, "C*": 7}, "sunlight_absorbed_by_an_opaque_piece_percent": 37, "daylight_through_a_10_nm_film_percent": 41, "width_of_hyperbolic_range_eV": 0.0, "absorption_of_a_small_sphere_in_water_um2_per_um3": {"400 to 700 nm": 23, "700 to 1350 nm": 5.1}, "mean_interband_ε2_from_800_to_2500_nm": 35}, "structure": {"cell": {"a": 5.199, "c": 4.272}, "sites": [["Mg", "1a", 0, 0, 0], ["Ni", "3f", 0.5, 0, 0], ["In", "2d", "1/3", "2/3", 0.5]], "relaxed_in": "r²SCAN", "starting_structure": "a calculated one, made by putting other elements into a structure from the Materials Project or the Crystallography Open Database and relaxing it with the learned potential PET-OMat"}, "ground_state": {"method": "r²SCAN", "program": "dft", "energy_above_hull_meV_per_atom": 46, "magnetic_order": "none"}, "notes_on_the_results": {"notes": ["The free electrons' plasma energy is 4.97 eV (3.3 across c and 7.2 along c). The plasmon is given for light polarised along c, where the crystal conducts best. That polarisation's ε₁ first rises through zero at 3.09 eV, but with an ε₂ of 7.2 that is too damped to count as a plasmon. The lowest zero that is sharp, or has little loss, is the plasmon at 12.56 eV.", "Up to 8 eV, the mean ε₂ of the transitions between bands has a local peak of 12 at 3.5 eV. For light polarised along c, the ε₂ of the transitions between bands is already over 1 at 0.3 eV, the lowest energy that is looked at, so no onset is given. A clear window, in which it stays under 1 just above the plasmon, is looked for only where the plasmon lies under 5 eV.", "At 633 nm, by axis, ε is −3.7 + 9.9i across c and −12 + 11i along c. Depending on the polarisation, it reflects 52% across c and 71% along c, a contrast of 19 points.", "The absorption of a small sphere of it in water has no strong, clear peak between 0.5 and 5 eV, but rises to 79 μm² per μm³ by 5 eV. The sphere's plasmon needs ε₁ near −3.5 and a small ε₂.", "From 2.17 eV to 3.09 eV, ε₁ is negative for one polarisation and positive for another, and that is the widest of several such stretches. But to count as hyperbolic it has to be larger in size than ε₂ in both, and no such range is 0.05 eV wide. Within that stretch it comes nearest at 2.84 eV, where ε is 2.3 + 11i across c and −2.6 + 7.0i along c."]}, "run_times": {"this_property": ["r²SCAN single point with independent-particle optics (6 atoms, 810 k-points, 93 bands, k·p interpolation between the k-points): 96 s on 4 vCPUs (Intel Xeon)."]}}